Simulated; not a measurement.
{"defect": "a dangling bond on O, backed by one Si", "passivant": "H", "place": "4.2 Å into the amorphous SiO₂ from interface 1, Si(111) under SiO₂", "stack": "SiO₂ on Si(111)", "series": ["H on the dangling bonds in a stack of SiO₂ on Si(111)"], "model": "The clean cell has 273 atoms and is 11.5 × 13.3 Å in the plane. It repeats 18 Å of Si and 12 Å of amorphous SiO₂, with no vacuum. In the plane the Si has r²SCAN's lattice constant (a = 5.444 Å). The film is one small, fully bonded network of about 2.3 g/cm³, which stands in for the glass. The channel's atoms with one, two and three bonds to O number 10, 1 and 0 at interface 1, and 10, 0 and 0 at interface 2. The cell is one of 48 networks that were annealed by switching bonds under a model of springs, with six H atoms on chosen sorts of site. The learned potential PET-MAD relaxed the lowest, and r²SCAN chose among eight for a low energy, a clean gap, a small field in the channel and a usual density. The cell was aged until 47 anneals and pushes with PET-MAD proposed nothing that r²SCAN put 0.01 eV lower. r²SCAN then relaxed its atoms and its period. A real interface has many local structures, and this is only one.", "method": "Plane-wave PAW DFT in our DFT code, with waves that fade out about a cutoff of 510 eV and end at 561, the one k-point (¼, ¼, ¼) and 0.01 eV of Gaussian smearing. The meta-GGA r²SCAN and the screened hybrid HSE06 each relaxed all the atoms, at a fixed lattice. The learned potential PET-MAD, which knows no charge, relaxed 11 starts of the bare defect and 13 with the passivant, and proposed their forms. Rough neutral single points, and then the relaxed states' orbitals, suggested which charges could be stable with the Fermi level between about -1.6 and 2.7 eV on HSE06's scale below. No charge past ±4 was tried, nor past ±2 in a cell that differs from the clean one only by an O atom or an added H. r²SCAN relaxed the likeliest forms, and any that were built by rule, with the charge +1, 0 or −1 when bare and 0 with the passivant. In each charge that the passivated one held, it also relaxed any new form among the lowest two that another learned potential found from those forms and 32 or more distortions. HSE06 relaxed the lowest of them, and further starts. Each charge's lowest state was then solved again with a free spin and a search for lower electronic states. A charge counts only if it stays at the defect, and its periodic images are removed by this study's own solution of Komsa and Pasquarello's model for layered dielectrics. The single points are only of the charges that HSE06 holds. So small a cell can't show a shallow level. A layer's band edges are calculated apart, in the same functional on a k-mesh, and lined up by the potential at its inner atoms. They are the bulk material's, and lack a thin layer's confinement, though a monolayer's are those of the lone sheet. A crystal's have r²SCAN's shift from spin–orbit coupling, which nothing else has, and a glass's lie in the tails of its bands. No energy has vibrations or temperature.", "known_errors": "Against 10 measured activation energies of H₂'s reaction with dangling bonds and of the H's loss, with zero-point terms, HSE06 was 0.35 eV off on average (16% of their size). That missed our marks, but beat predicting no change between like cases. The others' mean misses were: HISS 0.36 eV (17%), r²SCAN 0.39 eV (18%). At the Si and Ge of a channel, its barriers counted from H₂ in the gas were on average 0.33 eV too low (21%), and its energies to free an H atom 0.48 eV too high (18%). Some of the measured barriers count from H₂ dissolved in the oxide, which could move that first error by 0.1 eV (6%) either way. Those are all in Si, SiGe, SiC or SiO₂, and no other material's, passivant's or step's energy was checked. r²SCAN's anharmonic X–H stretches were on average 2.6% from 12 measured ones, some of them on free surfaces. That failed our check, as it did no better between like cases than predicting no change. Against 10 measured levels of dangling bonds at Si and SiC under SiO₂, HSE06 was 0.58 eV off on average (28% of the gap). That failed our check, as it did no better between like cases than predicting no change. On Si its +1/0 levels were on average 0.31 eV too low (28%), and its 0/−1 levels 0.13 eV too high (12%). On SiC those of a C adatom over a second-layer C, which may not be the measured centre, were 2.01 eV too high (62%). Against 46 measured levels of main-group defects in bulk crystals, placed in the middle of such stacks' channels, HSE06 gave a value for 43, and was 0.13 eV off on average (7% of the gap). That missed our marks, but beat predicting no change between like cases. Against 24 measured levels of transition metals placed likewise, HSE06 was 0.18 eV off on average (13% of the gap). That passed our check. Against 9 measured levels in insulators, which are less surely assigned, HSE06 gave a value for 7, and was 0.54 eV off on average (8% of the insulator's calculated gap), mostly too low. That missed our marks, but beat predicting no change between like cases. Against 36 measured valence offsets at insulators, HSE06 was 0.73 eV off on average (36% of their size), mostly too low. That missed our marks, but beat predicting no change between like cases. HSE06's isotropic hyperfine couplings were a median of 22% from 9 measured ones. That missed our marks, but beat predicting no change between like cases. This stack's HSE06 barrier for holes from Si into amorphous SiO₂, as a mean over its interfaces, is 0.90 eV (20%) under the median of 4 laboratories' measurements. This stack's HSE06 barrier for electrons from the valence edge of Si into amorphous SiO₂, as a mean over its interfaces, is 0.34 eV (8%) under the median of 2 laboratories' measurements. A 4×4 k-mesh moved r²SCAN's formation energies of seven defects by up to 0.03 eV (about 1%) in a stack on Si that is 12 Å wide, and a Si vacancy's by 0.18 eV (about 5%) in one of 11 Å. The search for forms had one round unless the method says two, and it can miss a lower one, above all in a glass. After one round, a harder search put some charge over 0.1 eV lower in r²SCAN in 18 of 70 random defects, by 0.55 eV on average (19% of those formation energies) and up to 1.3. After two, a third round did so in 8 of 50 others, by 0.47 eV on average (23% of those formation energies) and up to 1.0. A state with fewer than two unpaired electrons had our DFT code's light search for lower electronic states, and its standard one lowered none of 180 such states. In 139 defects, VASP's r²SCAN levels on the same structures differed by 0.02 eV on average (0.8% of the first layer's HSE06 gap). In 73 cases drawn at random, a wider search from another seed found a passivated form over 0.1 eV lower in r²SCAN for 21, by up to 3.44 eV (74% of its binding energy). In 69 cases, VASP's r²SCAN binding energy on the same structures differed by 0.03 eV on average (0.5%).", "notes": ["The passivated site is the clean stack's own, which was built round this H.", "In each charge the search preferred forms in which the passivant stays as a cap on that atom. One with other bonds can be lower.", "The lone interstitial: In HSE06's charge +1 it brings the new bond O267–H274. In HSE06's charge −1 it brings the new bond Si157–H274.", "Where a charge has rebonded, that goes into its binding and reaction energies too.", "Bare: In HSE06's charge +1 and 0 every held start rebonded, so that the defect left the site at which it was made, or spread into the glass. A level to a charge that stayed includes that rearrangement, which needn't be undone when the carrier returns.", "Bare: In r²SCAN charge −1 lies 1.34 eV lower, by its relaxation alone, once the defect has moved to a site nearby, which isn't counted here.", "Bare: In HSE06's charge +1 and 0 the defect's rebonding has left Si135 short of a bond, about 5 Å away and 1.1 Å into the Si from interface 1, Si(111) under SiO₂. In charge 0 an unpaired electron is centred there. A carrier on such an atom counts as staying at the defect, but the place given and the model of the images don't follow it there. ", "Bare: The defect may have further levels in its own layer's wider gap, since a charge whose orbital lies in the bands of Si can't be kept on it here.", "Bare: At a level outside the gap of Si, one of the two charges would in time give its carrier to those bands. It stays at the defect here, since this thin cell's gap is wider or its own atoms hold it.", "With the passivant: No other charge was run, as no form had an orbital at the defect that could take one in that range. This cell can't show a shallow level.", "With the passivant: The defect may have further levels in its own layer's wider gap, since a charge whose orbital lies in the bands of Si can't be kept on it here."], "conventions": "Edges, levels and orbitals count from each functional's own valence edge of Si, where that layer comes nearest to the bare defect, though a lone interstitial inside that layer counts from the edge at its own place. A built-in field makes that edge vary with depth, which moves any energy that changes the charge. A binding energy is what it takes to remove the passivant, and a reaction energy is negative where passivation gives energy off. An energy at an edge or at mid-gap has the Fermi level there in Si, and each defect in its lowest held charge. Atoms keep their numbers in the clean stack, added ones follow those, and z runs across the layers. Each near atom is at its periodic image nearest the defect, so a bond may cross the cell's edge. An IAO charge is an atom's charge in our DFT code's intrinsic atomic orbitals.", "band_edges_eV": {"HSE06": {"Si": {"valence": 0.0, "conduction": 1.13}, "amorphous SiO₂": {"valence": -3.55, "conduction": 3.92}}, "HISS": {"Si": {"valence": 0.0, "conduction": 1.41}, "amorphous SiO₂": {"valence": -4.05, "conduction": 4.49}}, "TASK": {"Si": {"valence": 0.0, "conduction": 1.0}, "amorphous SiO₂": {"valence": -3.31, "conduction": 5.18}}, "r²SCAN": {"Si": {"valence": 0.0, "conduction": 0.76}, "amorphous SiO₂": {"valence": -2.97, "conduction": 3.39}}, "G₀W₀ from HSE06, in the bulk crystal, on HSE06's scale, with no like correction to the defect's levels": {"known_error": "G₀W₀'s edges aren't shown to be better than the hybrids'. It has no vertex terms or vibrations, its gap of Si is 1.41 eV, or 26% over the 1.12 measured at room temperature, and a start from r²SCAN made seven crystals' gaps 6 to 15% narrower.", "Si": {"valence": -0.55, "conduction": 0.86}}}, "binding_energy_eV": {"against a free H atom": {"with both in charge 0": {"HSE06": 2.73, "HISS": 2.7, "r²SCAN": 2.64}, "at the valence edge": {"HSE06": 2.51, "HISS": 2.38, "r²SCAN": 2.64}, "at mid-gap": {"HSE06": 2.73, "HISS": 2.7, "r²SCAN": 2.64}, "at the conduction edge": {"HSE06": 2.73, "HISS": 2.7, "r²SCAN": 2.64}}, "against interstitial H, as found at one place 5.3 Å into the amorphous SiO₂": {"at the valence edge, where HSE06 gives that the charge +1": {"HSE06": 1.13, "r²SCAN": 1.52}, "at mid-gap, where HSE06 gives that the charge +1": {"HSE06": 1.92, "r²SCAN": 1.9}, "at the conduction edge, where HSE06 gives that the charge −1": {"HSE06": 2.47, "r²SCAN": 2.25}}}, "reaction_energy_at_mid-gap_eV": {"exchanging atoms with H₂ molecules": {"HSE06": -0.47, "HISS": -0.44, "r²SCAN": -0.3}}, "effect on the gap of Si": {"bare, it has a deep level in the gap, with a charge that has rebonded; with the passivant, it is neutral across the gap": ["HSE06", "HISS"], "bare, it is neutral across the gap; with the passivant, it is neutral across the gap": ["r²SCAN"]}, "lowest_held_charges_as_the_Fermi_level_rises_through_that_gap": {"bare": {"HSE06": ["+1", "0"], "HISS": ["+1", "0"], "TASK": ["0"], "r²SCAN": ["0"]}, "passivated": {"HSE06": ["0"], "HISS": ["0"], "r²SCAN": ["0"]}}, "charge_transition_levels_eV": {"bare": {"+1/0": {"HSE06": 0.22, "HISS": 0.32, "TASK": -0.05, "r²SCAN": -0.04}, "0/−1": {"HSE06": 2.35, "HISS": 2.71, "TASK": 1.99, "r²SCAN": 2.08}}, "passivated": "No deep level was found."}, "agreement_of_the_functionals": {"spread_of_the_binding_energy_at_mid-gap": "0.09 eV, or 3% of HSE06's binding energy", "all_give_the_reaction_with_the_elements_one_sign": true, "all_give_one_effect_on_the_gap": false}, "bare_at_mid-gap_in_HSE06": [{"charge": "0", "net_spin_moment_mu_B": 1, "atoms": [{"atom": "O152", "bonds_angstrom": {"Si162": 1.628, "Si146": 1.641}, "bond_angles_degrees": [149.6], "iao_charge": -0.92, "iao_charge_in_the_clean_stack": -0.85}, {"atom": "Si135", "bonds_angstrom": {"Si126": 2.323, "Si124": 2.329, "Si129": 2.342}, "bond_angles_degrees": [111.0, 112.5, 116.2], "iao_charge": -0.02, "iao_charge_in_the_clean_stack": -0.11}, {"atom": "Si146", "bonds_angstrom": {"H147": 1.469, "O256": 1.628, "O152": 1.641, "O199": 1.646}, "bond_angles_degrees": [106.7, 107.3, 108.3, 109.8, 110.6, 114.1], "iao_charge": 1.58, "iao_charge_in_the_clean_stack": 1.18}], "new_bonds_angstrom": {"Si146–O152": 1.64}, "broken_bonds_angstrom": {"Si135–Si146": 3.79}, "largest_move_of_a_host_atom_angstrom": {"within 5 Å": 1.38, "beyond": 0.37}, "hirshfeld_spins": {"Si135": 0.56}, "hyperfine_couplings_MHz": [{"atom": "Si135", "isotope": "Si-29", "isotropic": -260.7, "principal_values": [-402.5, -190.0, -189.6]}, {"atom": "Si112", "isotope": "Si-29", "isotropic": -37.4, "principal_values": [-46.3, -33.6, -32.3]}, {"atom": "Si117", "isotope": "Si-29", "isotropic": -34.7, "principal_values": [-43.0, -31.2, -29.8]}, {"atom": "Si126", "isotope": "Si-29", "isotropic": 4.4, "principal_values": [1.6, 4.7, 6.8]}], "included_correction_for_periodic_images_eV": 0.0}], "passivated_in_HSE06": [{"charge": "0", "net_spin_moment_mu_B": 0, "atoms": [{"atom": "O152", "bonds_angstrom": {"H153": 0.957, "Si162": 1.619}, "bond_angles_degrees": [117.8], "iao_charge": -0.85, "iao_charge_in_the_clean_stack": -0.85}, {"atom": "H153", "bonds_angstrom": {"O152": 0.957}, "iao_charge": 0.42, "iao_charge_in_the_clean_stack": 0.42}], "distances_across_the_defect_angstrom": {"O152–H153": 0.96}, "largest_move_of_a_host_atom_angstrom": {"within 5 Å": 0.01, "beyond": 0.0}, "included_correction_for_periodic_images_eV": 0.0, "near_atoms_angstrom": {"H153": [-0.39, 0.21, 0.19], "O152": [0.39, -0.21, -0.19], "Si162": [1.55, -0.69, 0.83], "O216": [1.37, 0.11, 2.24], "O224": [1.44, -2.22, 1.29], "O256": [-0.4, 1.25, -2.67], "O250": [2.94, -0.59, -0.01], "H147": [0.21, -1.19, -2.91], "O269": [-0.42, 1.99, 2.52], "Si146": [-0.83, -0.21, -3.28], "Si183": [0.46, 0.9, 3.32], "O199": [-2.29, -0.76, -2.74], "O259": [-0.58, -3.59, 0.46], "Si174": [0.61, 2.53, -2.63], "O223": [2.14, 2.16, -2.26], "Si171": [0.98, -3.64, 0.74], "O221": [0.11, 3.61, -1.56], "O253": [-0.99, 3.8, 0.77], "Si176": [-0.29, 3.55, 2.18]}}], "hydrogen's_vibrations_in_r²SCAN": {"charge": "0", "stretches_with_only_that_bond's_atoms_moving_per_cm": [{"bond": "O152–H153", "length_angstrom": 0.959, "with_H": {"harmonic": 3861, "anharmonic_fundamental": 3699}, "with_D": {"harmonic": 2811, "anharmonic_fundamental": 2724}}], "harmonic_modes_of_its_H_with_all_other_atoms_held_per_cm": [257, 810, 3752], "their_zero_point_energy_eV": {"H": 0.299, "D": 0.211}}, "run_times": ["r²SCAN relaxation in our DFT code, 41 runs (272 to 274 atoms): 68 to 684 s each on 16 vCPUs (AMD EPYC, Intel Xeon).", "search of the defect's forms with the learned potential PET-MAD, 4 runs (272 to 274 atoms): 223 to 449 s each on 16 vCPUs (AMD EPYC, Intel Xeon).", "r²SCAN single point with a search for lower states in our DFT code, 9 runs (272 to 274 atoms): 144 to 291 s each on 16 vCPUs (AMD EPYC, Intel Xeon).", "r²SCAN rough single points on the proposed forms in our DFT code, 10 runs (272 to 274 atoms): 31 to 278 s each on 16 vCPUs (AMD EPYC, Intel Xeon, Intel Xeon 6975P-C).", "HSE06 relaxation in our DFT code, 7 runs (272 to 274 atoms): 340 to 878 s each on 16 vCPUs (AMD EPYC, Intel Xeon).", "HSE06 single point with a search for lower states in our DFT code, 3 runs (272 to 273 atoms): 33 to 37 s each on one H200.", "HSE06 relaxation in our DFT code, 2 runs (272 atoms): 19 to 21 s each on one H200.", "HSE06 single point with a search for lower states in our DFT code, 2 runs (272 to 273 atoms): 722 to 1,352 s each on 32 vCPUs (AMD EPYC, Intel Xeon).", "HISS single point with a search for lower states in our DFT code, 3 runs (272 to 273 atoms): 54 to 85 s each on one H200.", "HISS single point with a search for lower states in our DFT code, 2 runs (272 to 273 atoms): 703 to 838 s each on 32 vCPUs (AMD EPYC, Intel Xeon).", "TASK single point with a search for lower states in our DFT code, 4 runs (272 to 273 atoms): 125 to 616 s each on 16 vCPUs (AMD EPYC, Intel Xeon).", "relaxations with a learned potential, and not DFT, 7 runs (273 to 274 atoms): 6 to 13 s each on one shared H100.", "r²SCAN displacements of hydrogen in our DFT code (273 atoms): 684 s on 16 vCPUs (Intel Xeon).", "HSE06 single point with a search for lower states in our DFT code, 3 runs (274 atoms): 36 to 41 s each on one H100."]}